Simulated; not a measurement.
{"formula": "BaRh2O6", "space_group": "P-31m", "property": "magnetic moments under pressure", "method": {"name": "r²SCAN, from cells of slightly less and more volume with the shape and atoms relaxed, at 0 K", "program": "dft", "known_error": "In our tests of r²SCAN on three strongly magnetic metals, the net moment's fall with pressure was within 12% of the measured one in two of them, but three times too small in YFe₂, and in 29 crystals whose d ln m/d ln V was 1 or more, another meta-GGA found no magnetic order in half, and typically differed by a factor of two in the rest."}, "notes": ["The remaining notes are on the crystal's structure and ground state.", "Without a U, r²SCAN can turn an insulating oxide or halide with moments into a metal.", "r²SCAN can give a metal moments that are too large, or that the real one lacks, and can choose the wrong order."], "caution": "The crystal's structure or ground state is in some doubt; see the notes after the results.", "structure": {"cell": {"a": 5.231, "c": 5.592}, "sites": [["Ba", "1a", 0, 0, 0], ["Rh", "2d", "1/3", "2/3", 0.5], ["O", "6k", 0.3961, 0, 0.3056]], "relaxed_in": "r²SCAN", "starting_structure": "a calculated one from the Alexandria database"}, "values": {"log_moment_slope_with_log_volume": 1.44, "hydrostatic_bulk_modulus_GPa": 82.9}, "ground_state": {"method": "r²SCAN", "program": "dft", "energy_above_hull_meV_per_atom": 38, "magnetic_order": "antiferromagnetic"}, "notes_on_the_results": {"notes": ["With 2% less and more volume (steps of 0.02 in ln V), and the shape and atoms relaxed, in the same magnetic order, the pressure changes by +1.71 and −1.60 GPa, which is a bulk modulus of 82.9 GPa. Each 1% of volume changes a by 0.15% and c by 0.70%.", "The integral of the spin density's size, which is 0.16 μB per atom, changes by −3.01% when squeezed and by +2.77% when stretched, so d ln m/d ln V is 1.44.", "The remaining notes are on the crystal's structure and ground state.", "Against the structure on which the magnetic orders were first compared, the lowest one's relaxation shifts atoms by up to 0.07 Å.", "The ground state leaves out spin–orbit coupling, which is strong on Rh, and can change or remove the moments, and with them the order and any gap."]}, "run_times": {"this_property": ["r²SCAN relaxation in a fixed cell, 5 runs (18 atoms, 500 k-points, spin-polarised): from 19 s (1 step) to 33 s (4 steps) on 16 vCPUs (AMD EPYC), summing to 2.1 min."]}}